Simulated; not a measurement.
{"formula": "MgTi8O16", "space_group": "P1", "property": "electric field gradients and quadrupole couplings", "method": {"name": "r²SCAN+U (U = 1.4 eV on Ti)", "program": "dft", "known_error": "In our tests on 74 crystals, none a known magnet or with a U, 83 quadrupole couplings lay typically 10% from the measured ones, but small ones can be far off, and in four salts with nearly degenerate d orbitals Fe's Mössbauer splittings were mostly 1.6 to 3 times too large."}, "notes": ["The gradients are for atoms at rest. Vzz is the tensor's principal value of largest size. A coupling is the size of eQVzz/h, for the isotope's tabulated quadrupole moment Q (Stone, IAEA, INDC(NDS)-0833, 2021). A site's number counts its element's sites in the structure's order.", "The gradients are those of the magnetic state, whose order, uneven filling of the orbitals or slight distortion can give a site a gradient or an asymmetry that the structure's symmetry forbids. Where it makes a site's atoms differ, the largest is given. An NQR line leaves out the hyperfine field of that order, which would split it.", "The remaining notes are on the crystal's structure and ground state.", "r²SCAN+U can choose the wrong magnetic order, or give one to a crystal that really has none.", "A U can give moments to a compound with one d electron that really has none, as it does the metal SrVO₃, and VO₂, whose ions really pair.", "With a U, an order of the d orbitals can distort a crystal far more than it really does."], "caution": "Some of these results are doubtful; see the notes after them.", "structure": {"cell": {"a": 5.301, "b": 5.577, "c": 9.343, "alpha": 88.4, "beta": 87.05, "gamma": 89.23}, "sites": [["Mg", "1a", 0, 0, 0], ["Ti", "1a", 0.1116, 0.5708, 0.8525], ["Ti", "1a", 0.1305, 0.0995, 0.6207], ["Ti", "1a", 0.3727, 0.6053, 0.3772], ["Ti", "1a", 0.4161, 0.1143, 0.1404], ["Ti", "1a", 0.5861, 0.8914, 0.8542], ["Ti", "1a", 0.6309, 0.3956, 0.6218], ["Ti", "1a", 0.8732, 0.9076, 0.3763], ["Ti", "1a", 0.8865, 0.4327, 0.1435], ["O", "1a", 0.0388, 0.1024, 0.2146], ["O", "1a", 0.0505, 0.6103, 0.2676], ["O", "1a", 0.1642, 0.3379, 0.0019], ["O", "1a", 0.1714, 0.8462, 0.4812], ["O", "1a", 0.3182, 0.3591, 0.5041], ["O", "1a", 0.3301, 0.8578, 0.9998], ["O", "1a", 0.4471, 0.6166, 0.7724], ["O", "1a", 0.4521, 0.1107, 0.7311], ["O", "1a", 0.5484, 0.3977, 0.2266], ["O", "1a", 0.5539, 0.9003, 0.266], ["O", "1a", 0.6719, 0.6559, 0.4816], ["O", "1a", 0.6765, 0.1565, 0.002], ["O", "1a", 0.8195, 0.1445, 0.504], ["O", "1a", 0.8353, 0.666, 0.9997], ["O", "1a", 0.9559, 0.3877, 0.7297], ["O", "1a", 0.9572, 0.8925, 0.787]], "relaxed_in": "r²SCAN+U (U = 1.4 eV on Ti)", "starting_structure": "a calculated one from the Materials Project"}, "values": {"sites": {"Mg": {"Vzz_1e21_V_per_m2": -2.88, "asymmetry": 0.68, "isotope": "25Mg", "quadrupole_coupling_size_MHz": 13.8, "highest_NQR_line_MHz": 3.86}, "Ti1": {"Vzz_1e21_V_per_m2": 2.62, "asymmetry": 0.71, "Vzz_axis": "at 21° to its shortest bond (to O)", "isotope": "49Ti", "quadrupole_coupling_size_MHz": 15.6, "highest_NQR_line_MHz": 3.17}, "Ti2": {"Vzz_1e21_V_per_m2": 5.68, "asymmetry": 0.29, "Vzz_axis": "at 33° to its shortest bond (to O)", "isotope": "49Ti", "quadrupole_coupling_size_MHz": 33.9, "highest_NQR_line_MHz": 7.21}, "Ti3": {"Vzz_1e21_V_per_m2": -1.88, "asymmetry": 0.93, "Vzz_axis": "at 16° to its shortest bond (to O)", "isotope": "49Ti", "quadrupole_coupling_size_MHz": 11.2, "highest_NQR_line_MHz": 2.18}, "Ti4": {"Vzz_1e21_V_per_m2": -2.11, "asymmetry": 0.42, "Vzz_axis": "at 71° to its shortest bond (to O)", "isotope": "49Ti", "quadrupole_coupling_size_MHz": 12.6, "highest_NQR_line_MHz": 2.65}, "Ti5": {"Vzz_1e21_V_per_m2": -3.08, "asymmetry": 0.31, "Vzz_axis": "at 80° to its shortest bond (to O)", "isotope": "49Ti", "quadrupole_coupling_size_MHz": 18.4, "highest_NQR_line_MHz": 3.9}, "Ti6": {"Vzz_1e21_V_per_m2": 6.04, "asymmetry": 0.21, "Vzz_axis": "at 26° to its shortest bond (to O)", "isotope": "49Ti", "quadrupole_coupling_size_MHz": 36.1, "highest_NQR_line_MHz": 7.69}, "Ti7": {"Vzz_1e21_V_per_m2": 1.75, "asymmetry": 0.94, "Vzz_axis": "at 63° to its shortest bond (to O)", "isotope": "49Ti", "quadrupole_coupling_size_MHz": 10.5, "highest_NQR_line_MHz": 2.03}, "Ti8": {"Vzz_1e21_V_per_m2": 2.81, "asymmetry": 0.65, "Vzz_axis": "at 30° to its shortest bond (to O)", "isotope": "49Ti", "quadrupole_coupling_size_MHz": 16.8, "highest_NQR_line_MHz": 3.43}, "O1": {"Vzz_1e21_V_per_m2": -2.39, "asymmetry": 0.32, "isotope": "17O", "quadrupole_coupling_size_MHz": 1.48, "highest_NQR_line_MHz": 0.434}, "O2": {"Vzz_1e21_V_per_m2": -2.71, "asymmetry": 0.46, "isotope": "17O", "quadrupole_coupling_size_MHz": 1.68, "highest_NQR_line_MHz": 0.484}, "O3": {"Vzz_1e21_V_per_m2": -2.1, "asymmetry": 0.97, "isotope": "17O", "quadrupole_coupling_size_MHz": 1.3, "highest_NQR_line_MHz": 0.345}, "O4": {"Vzz_1e21_V_per_m2": -1.91, "asymmetry": 0.86, "isotope": "17O", "quadrupole_coupling_size_MHz": 1.18, "highest_NQR_line_MHz": 0.319}, "O5": {"Vzz_1e21_V_per_m2": -1.74, "asymmetry": 0.93, "isotope": "17O", "quadrupole_coupling_size_MHz": 1.07, "highest_NQR_line_MHz": 0.287}, "O6": {"Vzz_1e21_V_per_m2": -2.94, "asymmetry": 0.79, "isotope": "17O", "quadrupole_coupling_size_MHz": 1.82, "highest_NQR_line_MHz": 0.498}, "O7": {"Vzz_1e21_V_per_m2": -2.38, "asymmetry": 0.63, "isotope": "17O", "quadrupole_coupling_size_MHz": 1.47, "highest_NQR_line_MHz": 0.415}, "O8": {"Vzz_1e21_V_per_m2": -2.18, "asymmetry": 0.63, "isotope": "17O", "quadrupole_coupling_size_MHz": 1.35, "highest_NQR_line_MHz": 0.38}, "O9": {"Vzz_1e21_V_per_m2": -3.01, "asymmetry": 0.7, "isotope": "17O", "quadrupole_coupling_size_MHz": 1.86, "highest_NQR_line_MHz": 0.518}, "O10": {"Vzz_1e21_V_per_m2": -2.34, "asymmetry": 0.61, "isotope": "17O", "quadrupole_coupling_size_MHz": 1.45, "highest_NQR_line_MHz": 0.408}, "O11": {"Vzz_1e21_V_per_m2": 2.03, "asymmetry": 0.95, "isotope": "17O", "quadrupole_coupling_size_MHz": 1.26, "highest_NQR_line_MHz": 0.335}, "O12": {"Vzz_1e21_V_per_m2": -2.9, "asymmetry": 0.93, "isotope": "17O", "quadrupole_coupling_size_MHz": 1.8, "highest_NQR_line_MHz": 0.481}, "O13": {"Vzz_1e21_V_per_m2": 1.53, "asymmetry": 0.93, "isotope": "17O", "quadrupole_coupling_size_MHz": 0.95, "highest_NQR_line_MHz": 0.254}, "O14": {"Vzz_1e21_V_per_m2": 1.9, "asymmetry": 0.95, "isotope": "17O", "quadrupole_coupling_size_MHz": 1.17, "highest_NQR_line_MHz": 0.313}, "O15": {"Vzz_1e21_V_per_m2": -2.38, "asymmetry": 0.57, "isotope": "17O", "quadrupole_coupling_size_MHz": 1.47, "highest_NQR_line_MHz": 0.419}, "O16": {"Vzz_1e21_V_per_m2": -1.72, "asymmetry": 0.71, "isotope": "17O", "quadrupole_coupling_size_MHz": 1.07, "highest_NQR_line_MHz": 0.296}}}, "ground_state": {"method": "r²SCAN+U", "program": "dft", "energy_above_hull_meV_per_atom": 57, "magnetic_order": "ferromagnetic", "kind_of_order_is_decided_in_this_method": false}, "notes_on_the_results": {"notes": ["Where the asymmetry is near 1, Vzz's sign and axis say little.", "The remaining notes are on the crystal's structure and ground state.", "The crystal's relaxation began in space group P-1 with 25 atoms in the primitive cell, and didn't keep that symmetry.", "The magnetic order is undecided, since the lowest states are too close to rank with confidence.", "The electrons with a U may settle in several states, and this is the lowest that a search found in this cell."]}, "run_times": {"this_property": ["r²SCAN+U single point with electric field gradients (25 atoms, 147 k-points, spin-polarised): 1.7 min on 16 vCPUs (AMD EPYC)."]}}